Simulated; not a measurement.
{"formula": "Fr2ZrW3O12", "space_group": "C2", "property": "point defect", "of": {"defect": "Nb on W's site", "site": ["W", "2b", 0, 0.4798, 0.5]}, "method": {"name": "HSE06 supercell at one k-point, with the atoms held where r²SCAN left them after a search in PBEsol, and corrected for its size", "program": "VASP 6.6.1, with our DFT code for the band gap and the permittivities, and pydefect 0.10.1 for the correction", "known_error": "Only two deep acceptors' levels were checked, which were 0.06 and 0.13 eV deeper than measured."}, "notes": ["Where Nb has a partly filled d or f shell, its levels are less sure, since its structures and spins come from semilocal functionals, and a hybrid too can misplace such a shell.", "This Nb has no valence electron left to give once the defect's charge is −1, so at +3 the further holes are on the host's atoms. Only the nearest neighbours are listed, so longer bonds may be left out.", "The remaining notes are on the crystal's structure and ground state.", "Nearly all the compounds of Fr from which the hull is built are copies of like elements' compounds, so a missing competing phase is likelier than usual.", "In a wide-gap oxide of Ti, V, Nb, Ta, Mo or W, the gap in r²SCAN is typically 0 to 15% below the measured edge of absorption, by our tests."], "caution": "Some of these results are doubtful; see the notes after them.", "values": {"host_band_gap_eV": 4.39, "stable_charges": null, "transition_levels": [{"charges": "+3/+2", "above_valence_band_eV": 0.9, "below_conduction_band_eV": 3.49}, {"charges": "+2/-1", "above_valence_band_eV": null, "below_conduction_band_eV": null}]}, "structure": {"cell": {"a": 12.809, "b": 7.478, "c": 7.409, "beta": 124.93}, "sites": [["Fr", "4c", 0.1274, 0, 0.3775], ["Zr", "2a", 0, 0.5262, 0], ["W", "2b", 0, 0.4798, 0.5], ["W", "4c", 0.247, 0.735, 0.9796], ["O", "4c", 0.0617, 0.5257, 0.3288], ["O", "4c", 0.1214, 0.3238, 0.689], ["O", "4c", 0.1275, 0.6922, 0.6924], ["O", "4c", 0.1316, 0.3288, 0.0577], ["O", "4c", 0.1354, 0.718, 0.0659], ["O", "4c", 0.1901, 0.0125, 0.9399]], "relaxed_in": "r²SCAN", "starting_structure": "a guess, made by putting other elements into another crystal's structure, with its cell estimated from like compounds, by learned potentials and a fit to DFT's volumes"}, "ground_state": {"method": "r²SCAN", "program": "our DFT code", "energy_above_hull_meV_per_atom": 0, "magnetic_order": "none"}, "notes_on_the_results": {"notes": ["Charges from +3 to −1 were calculated, in a supercell of 72 atoms whose images lie 10.5 Å apart. There, at one mean-value k-point, away from Γ, VASP relaxed 17 defect structures with PBEsol, and then, with r²SCAN, the best at each charge that the defect held. A relaxation stops, often at its first step in the second functional, once it is predicted to gain under 4 meV more in the first or 8 meV in the second, and that gain is counted. One that runs out of steps may have up to 50 meV left. The size correction (after Kumagai and Oba) uses a static permittivity of 19 to 26 by axis. Of two sites it is on the one that is lowest at a charge of −1, by 0.02 eV in PBEsol. Its other charges were started only there, and on another site its levels may differ.", "VASP then ran HSE06 on six of the defect's structures and on the perfect cell, with the atoms held. Those are the states that were stable in r²SCAN or might become so, with any other spin that lay lowest in PBEsol but that neither of the two could hold, and the hybrid hasn't tested any other charge. The valence-band top is the perfect cell's highest level, moved by r²SCAN's step from its k-point to the true top, and the gap of 4.4 eV is HSE06's by our DFT code. These values leave out spin–orbit coupling, which narrows the ground state's gap by 0.05 eV.", "The study in r²SCAN has these doubts. The closed shell at a charge of +1 came out unstable beside a stable open one, from whose structure it wasn't started. So a lower form or spin of it may have been missed, and its energy and levels aren't settled. The hybrid ran only on its structures, so a level beside a charge of +1 isn't settled here either.", "As the Fermi level rises through the gap, the defect's charge seems to go from +3 to +2, then −1. (+3/+2) lies 0.90 eV above the valence-band top and 3.49 eV below the conduction-band bottom. (+2/−1) isn't settled, and came out 1.33 eV above the valence-band top and 3.06 eV below the conduction-band bottom. It takes more than one electron at once (negative U), and there the charge +1 lies 0.47 eV higher and 0 lies 0.52 eV higher.", "Counting from the valence-band top, the study from r²SCAN's energies, in the same gap, has (+3/+2) at 0.80 eV; (+2/−1) at 1.28 eV. Not all of that study's levels are settled.", "At a charge of −1, it has 6 O at 1.89 to 2.21 Å, where W had 6 O at 1.80 to 2.13 Å. At a charge of +2, with one unpaired electron and 92% of the atoms' spin on two O, it has 5 O at 1.85 to 2.22 Å, where W had 6 O at 1.80 to 2.13 Å (of which 1 O is now 2.31 Å away), and lies 0.5 Å off the site, and one O atom has moved 1.5 Å off its site, and two O have formed a bond of 1.36 Å. At a charge of +3, it has 5 O at 1.82 to 2.20 Å, where W had 6 O at 1.80 to 2.13 Å (of which 1 O is now 2.25 Å away), and lies 0.8 Å off the site, and one O atom has moved 1.7 Å off its site, and two O have formed a bond of 1.48 Å.", "At a charge of +2, HSE06 leaves a force of 1.9 eV/Å, net of any in the perfect cell, on an atom, so that state might gain up to some tenths of an eV by relaxing.", "In the study in r²SCAN, the last hole at a charge of +3 is bound hardly more deeply, if at all, than one that traps itself in the perfect crystal, which gains 0.79 eV with its self-interaction avoided. So it may belong or pass to the host, and that charge may not be stable. In such a compound of W, HSE06's gap may be too wide as well as too narrow, and the levels' depths err with it."]}, "run_times": {"this_property": ["Our DFT code, r²SCAN single point (18 atoms, 3×3×3 k-mesh): 34 s on 4 vCPUs (Intel Xeon).", "Our DFT code, HSE06 single point with band energies (18 atoms, 16 k-points, bands at 2 k-points): 1.7 min on 16 vCPUs (Intel Xeon).", "Our DFT code, r²SCAN single point with band energies (18 atoms, 4×4×4 k-mesh, bands at 4 k-points): 93 s on 4 vCPUs (Intel Xeon).", "Our DFT code, r²SCAN DFPT Γ-point phonons, permittivity and Born charges with their ground state (18 atoms, 3×3×3 k-mesh, 4×4×4 k-mesh for the field's response in a reduced basis): 8.2 min on 16 vCPUs (AMD EPYC).", "pydefect, finite-size charge corrections, 30 runs: 2 to 4 s each on 4 vCPUs (AMD EPYC), summing to 71 s.", "Its runs, timed or not, include those on the perfect crystal, and the semilocal search for the defect's structures."]}}